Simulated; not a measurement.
{"formula": "Rb3AuCl2", "space_group": "I4/mmm", "property": "effective masses", "method": {"name": "r²SCAN+rVV10 without spin–orbit coupling or phonons, as the bare bands' conductivity masses, averaged over each edge's carriers at 300 K", "program": "The DFT code and BoltzTraP2 26.3.1", "known_error": "In our tests against HSE06 with spin–orbit coupling, r²SCAN's mean masses were 8% off for the electrons of 12 semiconductors and 13% off for the holes of nine, which were mostly too light."}, "notes": ["A carrier's mass is the harmonic mean over directions.", "The distance to the next band is the least at one k-point, among the states within 0.1 eV of the edge.", "Spin–orbit coupling on its heavy atoms can change the masses markedly.", "Values are capped at 50 mₑ. A heavier mass is only rough, and the interpolation's noise can make it far too light.", "Coordinates of k are in the reciprocal axes of the conventional cell.", "The remaining notes are on the crystal's structure and ground state.", "In our tests on compounds of Rh, Ir, Pd, Pt or Au with oxygen or a halogen, the gap in r²SCAN+rVV10 was typically 30 to 50% narrower than HSE06's, which may itself be too wide."], "values": {"electron_mass_mₑ": 0.49, "electron_masses_by_direction_mₑ": {"in the ab plane": 0.33, "along c": "over 50"}, "electron_density_of_states_mass_mₑ": 2.1, "effective_density_of_conduction_states_at_300_K_per_cm3": 7.4e+19, "conduction_bottom_at": "zone-boundary point k = (0.5, 0, 0.5)", "distance_to_the_next_conduction_band_eV": 1.03, "hole_mass_mₑ": 1.1, "hole_masses_by_direction_mₑ": {"in the ab plane": 0.76, "along c": "over 50"}, "hole_density_of_states_mass_mₑ": 4.2, "effective_density_of_valence_states_at_300_K_per_cm3": 2.1e+20, "valence_top_at": "zone-boundary point k = (0.5, 0, 0.5)", "distance_to_the_next_valence_band_eV": 1.05}, "structure": {"cell": {"a": 4.701, "c": 19.942}, "sites": [["Rb", "2a", 0, 0, 0], ["Rb", "4e", 0, 0, 0.3298], ["Au", "2b", 0, 0, 0.5], ["Cl", "4e", 0, 0, 0.1663]], "relaxed_in": "r²SCAN+rVV10", "starting_structure": "a calculated one from the Alexandria database"}, "ground_state": {"method": "r²SCAN+rVV10", "program": "dft", "energy_above_hull_meV_per_atom": 51, "magnetic_order": "none"}, "notes_on_the_results": {"notes": ["Electrons, whose edge lies at the zone-boundary point k = (0.5, 0, 0.5): 0.33 mₑ in the ab plane and 660 along c, with a harmonic mean of 0.49. Their density-of-states mass, with all bands and valleys, is 2.06 mₑ. At the edge's own wavevector, the next band lies 1.15 eV higher. Among the states within 0.1 eV of the edge, that vertical distance falls to about 1.03 eV.", "Holes, whose edge lies at the zone-boundary point k = (0.5, 0, 0.5): 0.76 mₑ in the ab plane and 110 along c, with a harmonic mean of 1.13. Their density-of-states mass, with all bands and valleys, is 4.18 mₑ. At the edge's own wavevector, the next band lies 1.14 eV lower. Among the states within 0.1 eV of the edge, that vertical distance falls to about 1.05 eV."]}, "run_times": {"this_property": ["r²SCAN+rVV10 single point with band energies (6 atoms, 75 k-points, bands at 30 k-points): 8 s on 4 vCPUs (Intel Xeon).", "r²SCAN+rVV10 single point with band energies, 5 runs (6 atoms, 75 k-points): from 5 s (bands at 175 k-points) to 12 s (bands at 133 k-points) on 16 vCPUs (Intel Xeon), summing to 41 s.", "BoltzTraP2, band interpolation and Boltzmann transport (6 atoms, 2 bands, 541 irreducible k-points): 9 s on 4 vCPUs (AMD EPYC).", "Together these used 12 vCPU-minutes."]}}